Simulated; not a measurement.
{"formula": "MgB2O(OH)6", "space_group": "P4_2/n", "property": "elastic stiffness", "method": {"name": "r²SCAN, from the stresses under strains of about 1% with the atoms relaxed, at 0 K", "program": "dft", "known_error": "In our tests of r²SCAN on semiconductors and insulators without moments, the bulk modulus was typically 6% from the measured one (167 crystals), and the shear modulus 4%, mostly too high (57)."}, "notes": ["The constants are the independent ones, in Voigt's notation, with x along a and y in the plane of a and b.", "The first three moduli are a polycrystal's, as Hill's means of Reuss's and Voigt's bounds, and they give the sound speeds and the Debye temperature. The hydrostatic bulk modulus is a single crystal's, in the limit of zero pressure. The minimum conductivity is Cahill's estimate of what vibrations alone would carry in the same solid fully disordered, at high temperature, and isn't the crystal's.", "An elastically stable crystal can still have unstable vibrations.", "The remaining notes are on the crystal's structure and ground state.", "A measured crystal that otherwise matches it is reported with a distortion to a lower symmetry, which the calculated one lacks.", "The gap in r²SCAN is typically 20 to 30% too narrow, by our tests."], "values": {"bulk_modulus_GPa": 56.7, "shear_modulus_GPa": 40.2, "young_modulus_GPa": 97.6, "poisson_ratio": 0.21, "elastically_stable": true, "elastic_constants_GPa": {"C11": 91.3, "C12": 48.5, "C13": 24.8, "C33": 132, "C44": 39.4, "C66": 63.1, "C16": -0.9}, "density_g_per_cm3": 2.32, "hydrostatic_bulk_modulus_GPa": 56.6, "bulk_modulus_bounds_GPa": [56.6, 56.8], "shear_modulus_bounds_GPa": [37.6, 42.8], "universal_anisotropy_index": 0.7, "bulk_over_shear_modulus": 1.41, "young_moduli_along_x_y_z_GPa": [64.4, 64.4, 124], "linear_compressibilities_along_x_y_z_per_TPa": [6.23, 6.23, 5.22], "longitudinal_sound_speed_km_per_s": 6.9, "transverse_sound_speed_km_per_s": 4.17, "mean_sound_speed_km_per_s": 4.61, "debye_temperature_K": 706, "minimum_lattice_thermal_conductivity_W_per_m_K": 2.2}, "measured": ["Measured on Mg(BO2)2(H2O)3 (pinnoite, P42): density 2.27 g/cm³.", "Measured on MgB2O4(H2O)3 (pinnoite, P42): density 2.29 g/cm³."], "structure": {"origin_choice": 2, "cell": {"a": 7.59, "c": 8.16}, "sites": [["Mg", "4c", 0, 0, 0], ["H", "8g", 0.0569, 0.1209, 0.295], ["H", "8g", 0.1131, 0.1521, 0.5607], ["H", "8g", 0.115, 0.7132, 0.098], ["B", "8g", 0.1302, 0.6372, 0.8568], ["O", "4e", 0.75, 0.25, 0.2325], ["O", "8g", 0.0125, 0.4093, 0.2587], ["O", "8g", 0.0149, 0.2315, 0.5822], ["O", "8g", 0.0444, 0.7311, 0.9982]], "relaxed_in": "r²SCAN", "starting_structure": "a measured one from the Crystallography Open Database"}, "ground_state": {"method": "r²SCAN", "program": "dft", "energy_above_hull_meV_per_atom": 0, "magnetic_order": "none"}, "notes_on_the_results": {"notes": ["The remaining notes are on the crystal's structure and ground state.", "The crystal's relaxation began in space group P4_2 with 64 atoms in the primitive cell, and ended within 0.03 Å of the higher symmetry of space group P4_2/n."]}, "run_times": {"this_property": ["r²SCAN relaxation in a fixed cell for the elastic constants, 5 runs (64 atoms, 36 k-points): from 10 s (1 step) to 43 s (6 steps) on 16 vCPUs (AMD EPYC), summing to 2.5 min."]}}